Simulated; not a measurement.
{"formula": "VCrFe14", "space_group": "Cmmm", "property": "magnetocrystalline anisotropy and orbital moments", "method": {"name": "r²SCAN with spin–orbit coupling, in the projected form, by second variation, summed by tetrahedra, without the spins' canting", "program": "dft", "known_error": "On 20 ferromagnetic metals in our tests, given their measured structures and orders, it had the measured easy direction for 16 and the anisotropy constant within a factor of two for 10, but another order can reverse its sign. r²SCAN has no unique form for spins that can tilt. On 60 random magnets with small cells, in the DFT code but with smearing, older PAW data and coarser k-meshes, the spin–orbit part in its multicollinear form, which we trust less, differed from the projected form's by a median of 21%, and had the other sign for 6."}, "notes": ["The anisotropy field is 2K/M, the magnetic hardness is √(K/μ₀M²), and the bound on the energy product is for a coercivity as large as that field.", "The anisotropy is for 0 K, and includes the dipolar energy. We haven't tested the orbital moments against measurements.", "The remaining notes are on the crystal's structure and ground state.", "r²SCAN puts the magnetic metals Cr, Fe and Co too low in energy beside many of their compounds, so one that has been made can seem unstable, most of all where that element is among its competing phases.", "r²SCAN can give a metal moments that are too large, or that the real one lacks, and can choose the wrong order."], "values": {"anisotropy_constant_MJ_per_m3": 0.075, "anisotropy_energy_meV_per_magnetic_atom": 0.0055, "easy_axis": "c", "hard_axis": "b", "direction_is_clear_of_the_k_point_error": true, "anisotropy_field_T": 0.099, "magnetic_hardness_parameter": 0.16, "bound_on_the_energy_product_kJ_per_m3": 142, "spin_magnetisation_T": 1.9, "orbital_moments_μB": {"spins along c": {"V": -0.025, "Cr": -0.019, "Fe1": 0.049, "Fe2": 0.048, "Fe3": 0.044, "Fe4": 0.05, "Fe5": 0.05, "Fe6": 0.051}, "spins along a": {"V": -0.026, "Cr": -0.018, "Fe1": 0.05, "Fe2": 0.05, "Fe3": 0.048, "Fe4": 0.049, "Fe5": 0.048, "Fe6": 0.047}}}, "structure": {"cell": {"a": 5.846, "b": 8.044, "c": 8.034}, "sites": [["V", "2a", 0, 0, 0], ["Cr", "2b", 0.5, 0, 0], ["Fe", "2c", 0.5, 0, 0.5], ["Fe", "2d", 0, 0, 0.5], ["Fe", "4e", 0.25, 0.25, 0], ["Fe", "4f", 0.25, 0.25, 0.5], ["Fe", "8n", 0, 0.2507, 0.2503], ["Fe", "8o", 0.2484, 0, 0.2519]], "relaxed_in": "r²SCAN", "starting_structure": "a calculated one from the Alexandria database"}, "ground_state": {"method": "r²SCAN", "program": "dft", "energy_above_hull_meV_per_atom": 30, "magnetic_order": "ferrimagnetic"}, "notes_on_the_results": {"notes": ["In the calculated order, spins are parallel out to 2.47 Å, and opposed in all of the Cr–Fe3 pairs at 2.49 Å and in none of the Fe1–Fe4 pairs at 2.49 Å. An element's sites are numbered as they come in the structure. The real crystal's pattern can be another.", "Spin–orbit coupling is added to the collinear state by second variation. In r²SCAN the spin moments within atomic spheres are V −1.70, Cr −2.53, Fe1 2.82, Fe2 2.80, Fe3 2.55, Fe4 2.75, Fe5 2.68, Fe6 2.64 μB. The magnetic atoms are taken to be those of V, Cr, Fe1, Fe2, Fe3, Fe4, Fe5 and Fe6.", "The easiest direction is c. Spins along a cost 0.0055 meV per magnetic atom more, and along b, the hardest, 0.0168. The barrier between the first two is K = 0.075 MJ/m³, to within about 0.022 from the k-points and how they are summed.", "In meV per magnetic atom, the energy along a less that along c is made of +0.0285 from spin–orbit coupling in second variation with smearing, +0.0032 from removing the smearing and −0.0262 from the dipolar fields between the atoms (without a sample's shape). Half the change in each element's spin–orbit energy is V −0.0010, Cr −0.0009, Fe +0.0296. That splits what two elements cause together equally between them, and would add up to the first part if second order were exact.", "Orbital moments are means over a site's atoms, projected on orthogonalised (Löwdin) atomic orbitals, in second variation, and positive where parallel to the atom's spin.", "The dipolar part is summed over the spin density of the run without spin–orbit coupling. It leaves out each atom's field on itself, taking an atom to be all the points that lie nearest to it. With touching spheres as the atoms, it would be −0.0260 meV per magnetic atom, in place of −0.0262.", "In its projected form, r²SCAN sees the spin density only along the direction that is being tested, so a tilt of the spins away from that direction has no exchange field. Symmetry lets the spins cant when they lie along some of these directions. The projected form leaves out the energy of that canting, which can exceed the whole anisotropy, and reverse its sign.", "The finest k-mesh has 2,048 points. The directions' energies are summed on it by tetrahedra, which have no smearing but converge more slowly with the k-mesh. The density, the spin and orbital moments and the elements' shares have a Gaussian smearing of 0.1 eV. The PAW data and the cutoff, of 561 eV, are the defaults of the DFT code."]}, "run_times": {"this_property": ["r²SCAN single point (16 atoms, 256 k-points, spin-polarised): 44 s on 8 vCPUs (Intel Xeon).", "NumPy and SciPy, dipolar sum over the spin density: 8 s on 8 vCPUs (Intel Xeon).", "r²SCAN single point with force-theorem magnetic anisotropy, continued from the converged state (16 atoms, 256 k-points, 2,048-point k-mesh for the non-self-consistent bands, spin-polarised): 7.4 min on 8 vCPUs (Intel Xeon).", "Together these used 66 vCPU-minutes."]}}